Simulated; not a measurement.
{"formula": "ErCl3", "space_group": "C2/m", "property": "relaxed structure and ground state", "method": {"name": "SCAN", "program": "VASP 6.6.1", "in_general": "The crystal is relaxed with density functional theory in VASP, a plane-wave PAW code, using SCAN, a meta-GGA functional, with spin. DFT starts from a learned potential's guess (PET-MAD or PET-OMat) where that lies near the starting structure, and from the starting structure too where the guess goes far. A few collinear magnetic orders are tried wherever a moment survives, and the relaxation keeps the starting symmetry unless such an order lowers it. All this is at 0 K, for perfectly ordered crystals, without zero-point energy, spin–orbit coupling, a Hubbard U or long-range dispersion forces. VASP gives the energies, forces and stresses, and our own optimiser moves the atoms and the cell, with the stress corrected for the finite cutoff.", "caveats": ["Holding 4f in the core can leave false steps in formation energy against La and Lu, which keep it in the valence. We haven't measured them in SCAN. A frozen 4f shell overstates the lanthanides' contraction. In our r²SCAN tests against measured cells, insulators' volumes were typically 2% too large with Pr or Nd and 1 to 2% too small with Dy to Tm, against 0.5% too large with Y, La or Lu.", "Our PAW files hold the 4f electrons of Er in the core, as those of a trivalent ion, so its 4f moments and levels are left out unless a method treats that shell by name."]}, "notes": ["Er is calculated as trivalent, with its 4f electrons held in the core, so their moment and levels are left out.", "Holding 4f in the core can leave false steps in formation energy against La and Lu, which keep it in the valence. We haven't measured them in SCAN. A frozen 4f shell overstates the lanthanides' contraction. In our r²SCAN tests against measured cells, insulators' volumes were typically 2% too large with Pr or Nd and 1 to 2% too small with Dy to Tm, against 0.5% too large with Y, La or Lu."], "structure": {"cell": {"a": 6.791, "b": 11.695, "c": 6.486, "beta": 109.37}, "sites": [["Er", "4g", 0, 0.1666, 0], ["Cl", "4i", 0.2057, 0, 0.2441], ["Cl", "8j", 0.2434, 0.1813, 0.7637]], "relaxed_in": "SCAN", "starting_structure": "a measured one from the Crystallography Open Database", "before_relaxation": {"space_group": "C2/m", "cell": {"a": 6.804, "b": 11.746, "c": 6.319, "beta": 110.85}, "sites": [["Er", "4g", 0, 0.1662, 0], ["Cl", "4i", 0.2199, 0, 0.2475], ["Cl", "8j", 0.2411, 0.1776, 0.7537]]}}, "values": {"volume_Å3_per_atom": 30.37, "density_g_per_cm3": 3.74, "formation_energy_eV_per_atom": -2.61, "band_gap_eV": 5.42, "least_direct_gap_eV": 5.5, "magnetic_order_without_4f_moments": "none"}, "measured": ["Measured at an unlisted temperature: a = 6.804 Å, b = 11.746 Å, c = 6.319 Å and β = 110.85° (European Physical Journal B, 2000; COD 6000034). The relaxed volume is 3.0% larger. In the measured cell, the relaxed fractional coordinates put every atom within 0.10 Å of its measured place."], "notes_on_the_results": {"notes": ["Relaxed ErCl₃: space group C2/m, 8 atoms in the primitive cell, 30.37 Å³ per atom, 3.74 g/cm³", "Neighbours: Er has 6 Cl (4 at 2.60 and 2 at 2.61 Å) [ErCl₆ octahedron, angles 83 to 95°]. Cl1 has 2 Er at 2.60 Å (97° apart). Cl2 has 2 Er at 2.60 and 2.61 Å (97° apart). The shortest Er–Er distance is 3.90 Å.", "The strongest bonds, judged by their lengths, form layers, and the shortest contact between those is Cl–Cl at 3.81 Å.", "DFT ends in this structure both from the starting structure and from a learned potential's guess.", "Formation energy: −2.610 eV per atom, from hcp Er (space group P6_3/mmc, with weak ferromagnetic 5d moments in SCAN) and Cl₂ molecules.", "Magnetism: no moments survive from a start with parallel spins. Er's 4f moment is left out, since its 4f electrons are held in the core.", "Band gap (SCAN): 5.42 eV, indirect, from Γ to the zone-boundary point k = (0, 1, 0). The least direct gap is 5.50 eV, at the zone-boundary point k = (0, 1, 0). Here k is in the reciprocal axes of the conventional cell."]}, "run_times": {"this_calculation": ["VASP, SCAN single point, 2 runs (8 atoms, 3×3×3 k-mesh, spin-polarised, light settings): 2.5 to 2.7 min each on 4 vCPUs (Intel Xeon).", "The learned potential PET-OMat, finite-difference Hessian to precondition DFT's relaxation, 4 runs (8 atoms): 10 to 12 s each on 4 vCPUs (AMD EPYC), summing to 45 s.", "VASP, SCAN relaxation, 2 runs (8 atoms): 3.6 min (100 k-points, 4 steps) and 4.3 min (3×3×3 k-mesh, 10 steps) on 16 vCPUs (Intel Xeon).", "VASP, SCAN relaxation, 2 runs (8 atoms): 14 min (20 k-points, 9 steps) and 17 min (3×3×3 k-mesh, 10 steps) on 4 vCPUs (Intel Xeon).", "VASP, SCAN single point with band energies (8 atoms, 36 k-points, bands at 109 k-points): 12 min on 4 vCPUs (Intel Xeon).", "Together these used 5.3 vCPU-hours."]}}